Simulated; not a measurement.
{"formula": "NaAlGe", "space_group": "P4/nmm", "property": "shifts of the vibrations at Γ with pressure", "method": {"name": "harmonic modes at Γ, from force constants by perturbation theory in r²SCAN, in cells with 2% less and more volume, with the shape and atoms relaxed", "program": "The DFT code, with our own scripts for the modes and their slopes", "known_error": "In our only test on a metal, Sb, the slope was nearly twice the measured one, while in 14 insulators without moments, half of 62 measured slopes, all under 10 cm⁻¹ per GPa, were met within 0.4."}, "notes": ["A Grüneisen parameter is −d ln ν/d ln V, and a slope is that times the frequency over the bulk modulus, both at zero pressure and 0 K.", "In our tests, two codes' Grüneisen parameters differed by up to 0.15 for lines above 170 cm⁻¹, and mostly by up to 0.4 for those from 90 to 150, and none under 90 was compared. For a line near 90 cm⁻¹ that pressure softens fast, they were −5.9 and −4.4.", "In our tests on 20 non-magnetic metals in r²SCAN, 1.5 times the k-points along each axis changed the highest line's Grüneisen parameter by 3% or less in 18, and by 10 and 14% in the other two.", "The k-points can move a metal's low modes far: in our tests a denser mesh raised one by half in one metal, and made a large imaginary one real in another."], "caution": "Some of these results are doubtful; see the notes after them.", "structure": {"origin_choice": 2, "cell": {"a": 4.144, "c": 7.357}, "sites": [["Na", "2c", 0.25, 0.25, 0.3614], ["Al", "2a", 0.75, 0.25, 0], ["Ge", "2c", 0.25, 0.25, 0.7863]], "relaxed_in": "r²SCAN", "starting_structure": "a measured one from the Crystallography Open Database"}, "values": {"highest_mode_slope_cm-1_per_GPa": 6.8, "highest_mode_gruneisen_parameter": 0.79, "least_gruneisen_parameter_of_modes_from_50_cm-1": 0.79, "modes": [{"frequency_cm-1": 65, "symmetry": "Eg", "allowed_in": "Raman", "gruneisen_parameter": 2.8, "slope_cm-1_per_GPa": 4.5, "kinetic_energy_and_motion": "Ge 84%"}, {"frequency_cm-1": 127, "symmetry": "Eu", "allowed_in": "infrared", "gruneisen_parameter": 1.9, "slope_cm-1_per_GPa": 6.1, "kinetic_energy_and_motion": "Na 81%"}, {"frequency_cm-1": 150, "symmetry": "Eg", "allowed_in": "Raman", "gruneisen_parameter": 1.8, "slope_cm-1_per_GPa": 6.6, "kinetic_energy_and_motion": "Na 88%"}, {"frequency_cm-1": 154, "symmetry": "A2u", "allowed_in": "infrared", "gruneisen_parameter": 3.0, "slope_cm-1_per_GPa": 11.5, "kinetic_energy_and_motion": "Na 80%, Ge 19%"}, {"frequency_cm-1": 166, "symmetry": "A1g", "allowed_in": "Raman", "gruneisen_parameter": 1.4, "slope_cm-1_per_GPa": 5.9, "kinetic_energy_and_motion": "Na 74%, Ge 26%"}, {"frequency_cm-1": 184, "symmetry": "A1g", "allowed_in": "Raman", "gruneisen_parameter": 1.83, "slope_cm-1_per_GPa": 8.3, "kinetic_energy_and_motion": "Ge 74%, Na 26%"}, {"frequency_cm-1": 220, "symmetry": "B1g", "allowed_in": "Raman", "gruneisen_parameter": 1.51, "slope_cm-1_per_GPa": 8.2, "kinetic_energy_and_motion": "Al 100%; stretches Al–Ge"}, {"frequency_cm-1": 236, "symmetry": "Eu", "allowed_in": "infrared", "gruneisen_parameter": 1.02, "slope_cm-1_per_GPa": 5.9, "kinetic_energy_and_motion": "Al 71%, Ge 29%; stretches Al–Ge"}, {"frequency_cm-1": 308, "symmetry": "Eg", "allowed_in": "Raman", "gruneisen_parameter": 1.19, "slope_cm-1_per_GPa": 9.0, "kinetic_energy_and_motion": "Al 95%; stretches Al–Ge"}, {"frequency_cm-1": 349, "symmetry": "A2u", "allowed_in": "infrared", "gruneisen_parameter": 0.79, "slope_cm-1_per_GPa": 6.8, "kinetic_energy_and_motion": "Al 77%, Ge 22%; stretches Al–Ge"}], "bulk_modulus_GPa": 41, "percent_change_of_axes_for_1_percent_of_volume": {"a": 0.27, "c": 0.47}}, "ground_state": {"method": "r²SCAN", "program": "dft", "energy_above_hull_meV_per_atom": 0, "magnetic_order": "none"}, "notes_on_the_results": {"notes": ["In frozen waves, with the same functional and other k-points, the mode nearest to the one at 65 cm⁻¹ lies at 75, so that frequency is doubtful.", "If it's really a metal, free electrons largely hide the infrared lines.", "A separate calculation of its harmonic spectrum, by frozen waves, found no imaginary mode at its own wavevectors.", "The remaining notes are on the crystal's structure and ground state.", "The ground state's bands, in r²SCAN, touch or overlap only slightly, and that functional can close a real gap."]}, "run_times": {"this_property": ["r²SCAN relaxation in a fixed cell, 5 runs (6 atoms, 720 k-points): from 8 s to 17 s (both of those: 4 steps) on 16 vCPUs (Intel Xeon), summing to 50 s.", "r²SCAN DFPT Γ-point phonons with their ground state, 3 runs (6 atoms, 720 k-points): 97 s to 1.9 min each on 16 vCPUs (Intel Xeon), summing to 5.4 min.", "Together these used 99 vCPU-minutes."]}}